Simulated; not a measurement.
{"material": "W(110) on MoO₂(100) (tugarinovite structure)", "family": "metal films on ceramics with which they would react", "design": {"metal": "W(110)", "substrate": "MoO2(100)"}, "interface": "W(110) on MoO₂(100) (tugarinovite structure)", "metal_structure": "bcc", "model": "A clean film on a clean face, at 0 K. It is strained to a common cell with at least six of its atoms to a layer, and never to a smaller one or a multiple of that, even where the two lattices match, so it usually meets the face at many different sites. The work of adhesion is the work to part them, or twice the metal's surface energy if that is less. The contact angle follows from it by the Young–Dupré equation.", "method": "r²SCAN+rVV10 with PAW at 450 eV, in the DFT code. The learned potential PET-MAD searched for the face's reconstruction and the film's placing, and DFT relaxed the lowest that it found, with the ceramic's lower half held and the film's outer layers rigid. There is no dipole correction. Each material's crystal and surface energy, and an insulator's band edges, were calculated once beforehand, and aren't among this design's timed runs.", "check_against_measurements": {"summary": "This method failed its check. On 45 pairs that would react, changes in the work of adhesion were 1.3 J/m² from those of liquid drops, mostly read at second hand, where 0.45 was allowed and predicting none gives 0.94. Under half of the large changes had the right sign. The drops' works were divided by 0.78, for temperature. A real drop lies on the products of its reaction, while this film lies on the unreacted crystal. The angle was not scored, and the height and any barrier are unchecked.", "properties": {}}, "known_limit": "There is no Hubbard U, and no spin unless the metal is a magnet, so the oxide's metal ions at the cut face may be poorly described.", "work_of_adhesion_J_per_m2": 2.66, "work_to_part_J_per_m2": 2.66, "work_to_part_before_sides_relax_J_per_m2": 4.13, "work_to_part_by_PET_MAD_J_per_m2": 2.06, "given_back_as_sides_relax_J_per_m2": {"film": 0.16, "ceramic": 1.31}, "contact_angle_degrees": 109, "metal_surface_energy_J_per_m2": 3.91, "ceramic_surface_energy_mean_of_both_faces_J_per_m2": 1.7, "first_layer_above_highest_ceramic_atom_angstrom": 1.5, "first_layer_to_nearest_ceramic_atom": {"W–O": {"least_angstrom": 1.97, "mean_angstrom": 2.23, "film_atoms": 12, "film_atoms_near_the_least": 11, "near_means_within_angstrom": 0.35}, "W–Mo": {"least_angstrom": 2.67, "mean_angstrom": 2.98, "film_atoms": 12, "film_atoms_near_the_least": 6, "near_means_within_angstrom": 0.35}}, "in_the_top_angstrom_of_a_cell_of_the_bare_face": "2 O and 2 Mo", "area_angstrom2": 82.1, "film_principal_strains": [0.0274, -0.0578], "angle_as_laid_between_film_shortest_in_plane_bond_and_face_shortest_repeat_degrees": 21.1, "k_mesh": [5, 2, 1], "crystals": ["MoO₂ is indexed in P21/c, with a = 5.522 Å, b = 4.864 Å, c = 5.625 Å, β = 120.2°, as DFT relaxed it. It started from the Materials Project's entry mp-559140, which PET-MAD relaxed first."], "structure_relaxed_by_PET_MAD": {"cell_angstrom": [[0.0, 5.625, 0.0], [-14.591, 0.0, 0.0], [0.0, 0.0, 28.06]], "elements": ["O", "O", "O", "O", "O", "O", "Mo", "Mo", "Mo", "Mo", "Mo", "Mo", "O", "O", "O", "O", "O", "O", "O", "O", "O", "O", "O", "O", "Mo", "Mo", "Mo", "Mo", "Mo", "Mo", "O", "O", "O", "O", "O", "O", "O", "O", "O", "O", "O", "O", "Mo", "Mo", "Mo", "Mo", "Mo", "Mo", "O", "O", "O", "O", "O", "O", "O", "O", "O", "O", "O", "O", "Mo", "Mo", "Mo", "Mo", "Mo", "Mo", "O", "O", "O", "O", "O", "O", "W", "W", "W", "W", "W", "W", "W", "W", "W", "W", "W", "W", "W", "W", "W", "W", "W", "W", "W", "W", "W", "W", "W", "W", "W", "W", "W", "W", "W", "W", "W", "W", "W", "W", "W", "W", "W", "W", "W", "W", "W", "W", "W", "W", "W", "W", "W", "W"], "positions_angstrom": [[-8.379, 2.103, 5.5], [-3.515, 2.103, 5.5], [-13.243, 2.103, 5.5], [-8.644, 4.915, 5.5], [-3.781, 4.915, 5.5], [-13.508, 4.915, 5.5], [-7.446, 3.724, 6.249], [-2.582, 3.724, 6.249], [-12.31, 3.724, 6.249], [-9.577, 0.911, 6.249], [-4.713, 0.911, 6.249], [-14.44, 0.911, 6.249], [-5.938, 2.448, 6.699], [-1.074, 2.448, 6.699], [-10.801, 2.448, 6.699], [-6.222, 5.261, 6.699], [-1.358, 5.261, 6.699], [-11.085, 5.261, 6.699], [-8.358, 3.286, 7.858], [-3.494, 3.286, 7.858], [-13.221, 3.286, 7.858], [-8.666, 0.473, 7.859], [-3.802, 0.473, 7.859], [-13.53, 0.473, 7.859], [-7.222, 4.856, 8.401], [-2.358, 4.856, 8.401], [-12.085, 4.856, 8.401], [-4.938, 2.043, 8.402], [-0.074, 2.043, 8.402], [-9.802, 2.043, 8.402], [-5.816, 3.716, 9.159], [-0.953, 3.716, 9.159], [-10.68, 3.716, 9.159], [-6.343, 0.904, 9.159], [-1.479, 0.904, 9.159], [-11.207, 0.904, 9.159], [-8.26, 4.9, 10.207], [-3.392, 4.898, 10.215], [-13.13, 4.901, 10.18], [-8.768, 2.076, 10.186], [-3.911, 2.096, 10.219], [-13.627, 2.092, 10.184], [-7.32, 0.95, 11.004], [-2.467, 0.948, 11.008], [-12.189, 0.939, 10.95], [-9.694, 3.761, 10.953], [-4.838, 3.77, 11.027], [-14.556, 3.771, 10.968], [-5.92, 5.351, 11.564], [-1.111, 5.273, 11.612], [-10.863, 5.258, 11.624], [-6.235, 2.511, 11.603], [-1.324, 2.49, 11.612], [-11.055, 2.457, 11.568], [-8.412, 0.523, 12.615], [-3.517, 0.581, 12.65], [-13.302, 0.61, 12.572], [-8.726, 3.299, 12.586], [-3.762, 3.422, 12.695], [-13.4, 3.428, 12.556], [-7.368, 2.147, 13.26], [-2.416, 2.117, 13.238], [-12.214, 2.109, 13.142], [-4.849, 4.994, 13.285], [0.08, 4.938, 13.215], [-9.693, 4.874, 13.193], [-5.665, 1.259, 14.132], [-0.984, 0.822, 14.109], [-10.951, 0.595, 14.298], [-6.531, 3.922, 13.774], [-1.181, 3.565, 14.16], [-10.99, 3.426, 14.304], [-16.728, 5.929, 15.796], [-14.246, 6.779, 15.78], [-16.751, 3.112, 15.909], [-14.269, 3.934, 15.8], [-11.879, 4.896, 15.724], [-9.383, 6.05, 15.797], [-6.95, 6.799, 15.816], [-11.834, 7.707, 15.8], [-9.372, 3.237, 15.756], [-6.952, 4.041, 15.663], [-19.056, 4.865, 15.999], [-19.108, 7.738, 15.772], [-17.926, 6.83, 18.068], [-15.482, 7.73, 18.047], [-17.918, 3.999, 18.126], [-15.479, 4.942, 18.048], [-13.055, 5.848, 18.042], [-10.626, 6.819, 18.047], [-8.201, 7.8, 18.048], [-13.054, 3.04, 18.056], [-10.631, 4.021, 18.015], [-8.202, 4.966, 18.058], [-5.78, 5.885, 18.09], [-5.777, 3.054, 18.052], [-16.711, 5.876, 20.325], [-14.279, 6.814, 20.325], [-16.711, 3.064, 20.325], [-14.279, 4.001, 20.325], [-11.847, 4.939, 20.325], [-9.415, 5.876, 20.325], [-6.983, 6.814, 20.325], [-11.847, 7.751, 20.325], [-9.415, 3.064, 20.325], [-6.983, 4.001, 20.325], [-19.143, 4.939, 20.325], [-19.143, 7.751, 20.325], [-17.927, 6.814, 22.56], [-15.495, 7.751, 22.56], [-17.927, 4.001, 22.56], [-15.495, 4.939, 22.56], [-13.063, 5.876, 22.56], [-10.631, 6.814, 22.56], [-8.199, 7.751, 22.56], [-13.063, 3.064, 22.56], [-10.631, 4.001, 22.56], [-8.199, 4.939, 22.56], [-5.768, 5.876, 22.56], [-5.768, 3.064, 22.56]]}, "structure_relaxed_by_DFT": {"cell_angstrom": [[0.0, 5.625, 0.0], [-14.591, 0.0, 0.0], [0.0, 0.0, 28.06]], "elements": ["O", "O", "O", "O", "O", "O", "Mo", "Mo", "Mo", "Mo", "Mo", "Mo", "O", "O", "O", "O", "O", "O", "O", "O", "O", "O", "O", "O", "Mo", "Mo", "Mo", "Mo", "Mo", "Mo", "O", "O", "O", "O", "O", "O", "O", "O", "O", "O", "O", "O", "Mo", "Mo", "Mo", "Mo", "Mo", "Mo", "O", "O", "O", "O", "O", "O", "O", "O", "O", "O", "O", "O", "Mo", "Mo", "Mo", "Mo", "Mo", "Mo", "O", "O", "O", "O", "O", "O", "W", "W", "W", "W", "W", "W", "W", "W", "W", "W", "W", "W", "W", "W", "W", "W", "W", "W", "W", "W", "W", "W", "W", "W", "W", "W", "W", "W", "W", "W", "W", "W", "W", "W", "W", "W", "W", "W", "W", "W", "W", "W", "W", "W", "W", "W", "W", "W"], "positions_angstrom": [[-8.379, 2.103, 5.5], [-3.515, 2.103, 5.5], [-13.243, 2.103, 5.5], [-8.644, 4.915, 5.5], [-3.781, 4.915, 5.5], [-13.508, 4.915, 5.5], [-7.446, 3.724, 6.249], [-2.582, 3.724, 6.249], [-12.31, 3.724, 6.249], [-9.577, 0.911, 6.249], [-4.713, 0.911, 6.249], [-14.44, 0.911, 6.249], [-5.938, 2.448, 6.699], [-1.074, 2.448, 6.699], [-10.801, 2.448, 6.699], [-6.222, 5.261, 6.699], [-1.358, 5.261, 6.699], [-11.085, 5.261, 6.699], [-8.358, 3.286, 7.858], [-3.494, 3.286, 7.858], [-13.221, 3.286, 7.858], [-8.666, 0.473, 7.859], [-3.802, 0.473, 7.859], [-13.53, 0.473, 7.859], [-7.222, 4.856, 8.401], [-2.358, 4.856, 8.401], [-12.085, 4.856, 8.401], [-4.938, 2.043, 8.402], [-0.074, 2.043, 8.402], [-9.802, 2.043, 8.402], [-5.816, 3.716, 9.159], [-0.953, 3.716, 9.159], [-10.68, 3.716, 9.159], [-6.343, 0.904, 9.159], [-1.479, 0.904, 9.159], [-11.207, 0.904, 9.159], [-8.245, 4.896, 10.214], [-3.388, 4.887, 10.205], [-13.118, 4.895, 10.184], [-8.777, 2.07, 10.196], [-3.914, 2.085, 10.222], [-13.628, 2.088, 10.189], [-7.323, 0.948, 10.991], [-2.477, 0.947, 10.992], [-12.184, 0.931, 10.951], [-9.701, 3.757, 10.956], [-4.835, 3.769, 11.009], [-14.553, 3.75, 10.961], [-5.891, 5.364, 11.552], [-1.107, 5.27, 11.567], [-10.829, 5.286, 11.6], [-6.249, 2.521, 11.546], [-1.342, 2.48, 11.574], [-11.065, 2.47, 11.555], [-8.386, 0.519, 12.624], [-3.49, 0.526, 12.633], [-13.305, 0.576, 12.545], [-8.707, 3.289, 12.568], [-3.773, 3.379, 12.664], [-13.421, 3.381, 12.549], [-7.338, 2.15, 13.226], [-2.408, 2.092, 13.219], [-12.218, 2.084, 13.125], [-4.844, 4.952, 13.256], [0.06, 4.912, 13.153], [-9.662, 4.862, 13.174], [-5.692, 1.195, 14.044], [-1.0, 0.783, 14.031], [-10.965, 0.57, 14.246], [-6.506, 3.906, 13.73], [-1.155, 3.528, 14.072], [-10.992, 3.405, 14.263], [-16.708, 5.896, 15.758], [-14.238, 6.783, 15.746], [-16.748, 3.076, 15.83], [-14.271, 3.935, 15.794], [-11.872, 4.88, 15.664], [-9.376, 6.003, 15.764], [-6.932, 6.75, 15.788], [-11.826, 7.708, 15.769], [-9.364, 3.187, 15.748], [-6.919, 3.981, 15.658], [-19.057, 4.868, 15.965], [-19.116, 7.744, 15.675], [-17.914, 6.81, 18.0], [-15.475, 7.705, 17.998], [-17.902, 3.969, 18.061], [-15.474, 4.918, 17.999], [-13.041, 5.837, 17.982], [-10.61, 6.797, 17.999], [-8.183, 7.768, 17.987], [-13.042, 3.029, 17.997], [-10.617, 4.001, 17.952], [-8.178, 4.936, 17.994], [-5.761, 5.858, 18.036], [-5.755, 3.019, 17.998], [-16.695, 5.854, 20.265], [-14.263, 6.791, 20.265], [-16.695, 3.041, 20.265], [-14.263, 3.979, 20.265], [-11.831, 4.916, 20.265], [-9.399, 5.854, 20.265], [-6.968, 6.791, 20.265], [-11.831, 7.729, 20.265], [-9.399, 3.041, 20.265], [-6.968, 3.979, 20.265], [-19.127, 4.916, 20.265], [-19.127, 7.729, 20.265], [-17.911, 6.791, 22.501], [-15.479, 7.729, 22.501], [-17.911, 3.979, 22.501], [-15.479, 4.916, 22.501], [-13.047, 5.854, 22.501], [-10.615, 6.791, 22.501], [-8.184, 7.729, 22.501], [-13.047, 3.041, 22.501], [-10.615, 3.979, 22.501], [-8.184, 4.916, 22.501], [-5.752, 5.854, 22.501], [-5.752, 3.041, 22.501]]}, "notes_on_the_results": {"warnings": ["The ceramic's top, from which the height is taken, is at its highest O, and 0.39 Å above the bare face's. Of the atoms in its outer 1 Å, 5 of 6 O have risen by 0.16 to 0.39 Å, 2 of 6 Mo have risen by 0.10 to 0.13 Å and 1 of 6 O has sunk by 0.14 Å. The rest have kept their heights within 0.1 Å.", "By PET-MAD's energies of known phases, these two would react, by 0.14 eV an atom. This is their contact before any new phase has grown."]}, "run_times": ["search of a film's placings with PET-MAD (120 atoms): 48 s on 16 vCPUs (Intel Xeon).", "r²SCAN+rVV10 relaxation of a slab, 5 runs (48 to 120 atoms): 43 to 1,167 s each on 16 vCPUs (AMD EPYC, Intel Xeon)."]}